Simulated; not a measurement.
{"formula": "Ba7Au2In2", "space_group": "Cmmm", "property": "Mössbauer parameters", "of": {"nucleus": "197Au"}, "method": {"name": "r²SCAN", "program": "dft", "known_error": "Those of linear gold(I) were 11 to 38% too small, and those of square-planar gold(III) up to 1.9 mm/s off, most of all where the measured one is near zero. These runs use the DFT code's usual PAW data, as the ground state did."}, "notes": ["The hyperfine field rests on the calculated magnetic order, leaves out its orbital and dipolar parts, which can be as large, and isn't given as a value. It has hardly been tested at this nucleus, and may be several times off.", "Spin–orbit coupling is left out, which can move the gradients at and beside Au and In. In our tests it moved some heavy elements' by next to nothing, and Bi's in Bi₂Se₃ by over half.", "The gradients are those of the magnetic state, whose order, uneven filling of the orbitals or slight distortion can give a site a gradient or an asymmetry that the structure's symmetry forbids.", "The line was fitted to shifts from −1.47 to +2.45 mm/s, so one outside that range may be further off."], "caution": "The crystal's structure or ground state is in some doubt; see the notes after the results.", "structure": {"cell": {"a": 9.24, "b": 12.833, "c": 8.166}, "sites": [["Ba", "2a", 0, 0, 0], ["Ba", "4l", 0, 0.5, 0.2573], ["Ba", "8m", 0.25, 0.25, 0.2646], ["Au", "4i", 0, 0.2938, 0], ["In", "4h", 0.1551, 0, 0.5]], "relaxed_in": "r²SCAN", "starting_structure": "a calculated one from the Alexandria database"}, "values": {"sites": {"Au": {"isomer_shift_mm_per_s": null, "quadrupole_splitting_mm_per_s": -1.4, "Vzz_1e21_V_per_m2": -12.8, "asymmetry": 0.46, "Vzz_axis": "along b", "contact_hyperfine_field_T": null}}}, "ground_state": {"method": "r²SCAN", "program": "dft", "energy_above_hull_meV_per_atom": 86, "magnetic_order": "ferromagnetic", "kind_of_order_is_decided_in_this_method": false}, "notes_on_the_results": {"notes": ["The parameters are for atoms at rest. Velocities are for the γ ray of 77.3 keV. The splitting has the sign of eQVzz, for the ground level's tabulated quadrupole moment Q of +547 mb (Stone, IAEA, INDC(NDS)-0833, 2021).", "At Au the isomer shift comes out as +8.08 mm/s.", "At Au the calculation gives a contact hyperfine field of +26.9 T, counted as positive along the crystal's net spin moment.", "The isomer shift is against a source in Pt, from the density at the nucleus by a straight line that is fitted to the measured shifts of 12 sites. It misses those by nearly a fifth of their range, so the shift isn't given as a value.", "The remaining notes are on the crystal's structure and ground state.", "The magnetic order is undecided, since no order with opposed spins was tried. DFT often gives a metal weak moments that the real one lacks, so this one's may not be real."]}, "run_times": {"this_property": ["r²SCAN single point with electric field gradients (11 atoms, 392 k-points, spin-polarised): 3.8 min on 16 vCPUs (Intel Xeon).", "r²SCAN single point with electric field gradients on a coarser k-mesh as a check (11 atoms, 192 k-points, spin-polarised): 5.7 min on 4 vCPUs (Intel Xeon).", "Together these used 84 vCPU-minutes."]}}